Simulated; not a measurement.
{"what": "Modifying a surface, as before an etch: N replaced by 3 F, on a rearranged form of bare β-Si₃N₄(0001)", "coverage": "6 exchanges in the cell, which is 4.0 per nm², or 2 for each (1×1) cell of the unreconstructed face", "series": "The coverage changes, through 1, 2, 3, 4, 6 and 8 in the cell.", "method": "Plane-wave PAW DFT in our DFT code, with a smooth cutoff centred on 570 eV, a Γ-centred 2×2 mesh, a dipole correction, and Gaussian smearing of 0.02 eV, extrapolated to zero. Slabs and gases were relaxed in r²SCAN+rVV10. RPBE, rev-vdW-DF2 and HSE06 are single points on the r²SCAN+rVV10 structures and lattice, and of those only rev-vdW-DF2 has dispersion. The cell keeps the untreated lattice, so a modified layer can be strained. Energies have no zero-point, thermal or spin–orbit terms, and none is a barrier. Each slab's energy had a search for lower electronic states, spin-polarised ones included (a lighter one in HSE06). Each gas is the lowest of a few shapes, in each functional's own lowest spin, which needn't be the measured ground state.", "starting_surface": "H₁₈N₆₀Si₄₅, over 149.9 Å². The slab was cut from the bulk crystal, with five atomic planes. Its lowest layers are held at the bulk's places, and their cut bonds are capped with H. Its top was annealed with the learned potential PET-MAD-S 1.6, and r²SCAN+rVV10 then chose among several forms. This is the cleaved face, whose threefold Si and twofold N atoms have states in the gap. The crystal's own narrow channels run straight through the slab, to its held back. All that, and any count in its name, describes the surface as it was first made. A further search with nothing added, on learned potentials and then in DFT, found a rearranged form, which is the start here. Its energy against the first, in eV a cell, is -1.51 in r²SCAN+rVV10, -1.93 in RPBE and -1.71 in rev-vdW-DF2. Back bonds broken: 3 Si–N. New ones: 9 Si–N. Pairs of tetrahedra that share an edge, which may be unusually reactive: 9, against 0 at first. Atoms other than H, N, O, S and halogens that lie over 1.2 Å from the first places that they best match: 3 Si (up to 2.2 Å). A real surface needn't have this form.", "search": "Basin hopping with short anneals, on the learned potentials PET-MAD-XS and PET-MAD-S (1.6), which have no spin, tried 24,811 structures, with the added atoms on the surface, in its bonds and beneath it. From the lowest, 200 more were tried on another learned potential. The lowest from a search that began on the surface as it was first made was a start and a candidate too. The lowest structures at a neighbouring coverage (after a further search) and with other added elements were also tried here, first on a learned potential. The surface's own atoms could move, but none was added or lost beyond the exchange, which fixes only the net composition. A structure didn't count if a molecule had come off, if two like added atoms had bonded, if one lay among the held atoms, or if it stood over 6 Å above the starting top. DFT calculated 20 of them and relaxed 2, with PET-MAD-S choosing the optimiser's steps. The lowest in this cell needn't be the real surface's form, nor one that it can reach.", "known_errors": "This surface's values haven't been checked against measurements. On elemental metals, r²SCAN+rVV10 overbound 14 measured adatoms by a mean 12% of their bonds (0.41 eV), and RPBE erred by 5%. Against nine measured enthalpies of reactions among main-group gases, the bare electronic energies were off by a mean 2% (0.16 eV) in r²SCAN+rVV10, 8% in RPBE, 5% in rev-vdW-DF2 and 2% in HSE06. Against four of tungsten's fluorides, which also lack spin–orbit coupling, r²SCAN+rVV10 overbound by a mean 7% (0.9 eV). Removal energies haven't been checked against measurements, and aren't etch rates. They can jump by several eV between coverages, with how well the hole heals. Of about 1,600 whose remaining atoms another calculation also reached, a fifth were over 10% lower with the rest in its lowest known form. RPBE's removal energies can be far below the others'. In one test each on Si, TiN and HfO₂, relaxing the slabs in RPBE at its own volume raised them by 1, 5 and 19% (up to 0.65 eV), which closed under a fifth of that difference. A second search, twice as hard and from another seed, ended over 0.05 eV a cell above or below the first in 3 of 78 plain overlayers, and in 33 of 76 rebuilt layers. Those 33 differed by a median 3% of the mean reaction energy (0.04 eV), and four by over 10%. On the same structures and one k-point, VASP differed from our DFT code by a mean 0.7% in both 173 reaction energies (0.01 eV) and 100 removal energies (0.03 eV). Lower structures can still have been missed. A rebuilt layer's shift of levels depends on the structure that its search ended in, which all the methods share. In 76 such layers a second search moved it by a mean 22% (0.24 eV) in r²SCAN+rVV10, and by up to 2 eV, with a change of sign. It moved 78 plain overlayers' shifts by a mean 4%, and seven of those by 0.05 to 0.5 eV.", "lowest_structure_in_r²SCAN+rVV10": "Back bonds broken in the cell, besides those of the atoms that were exchanged: 3. Added atoms that lie beneath a neighbour: 0. Atoms other than H, N, O, S and halogens that lie over 1.2 Å from the starting places that they best match: 4 Si (up to 2.8 Å). New bonds among the surface's own atoms: 5 Si–N. These changes count from the rearranged start. Of the back bonds of the surface as it was first made it breaks fewer (none), so some may only undo that rearrangement.", "reaction_energies_eV (negative is downhill)": [{"reaction": "N(surface) + 3 HF(g) → 3 F(surface) + NH₃(g)", "mean_from_the_starting_surface": {"r²SCAN+rVV10": -6.79, "RPBE": -5.4, "rev-vdW-DF2": -6.07, "HSE06": -6.25}, "methods_on_its_sign": "they agree", "mean_from_4_to_6_in_the_cell": {"r²SCAN+rVV10": -5.1, "RPBE": -3.36, "rev-vdW-DF2": -4.45, "HSE06": -4.22}}, {"reaction": "N(surface) + 3/2 F₂(g) → 3 F(surface) + 1/2 N₂(g)", "mean_from_the_starting_surface": {"r²SCAN+rVV10": -14.23, "RPBE": -12.69, "rev-vdW-DF2": -13.36, "HSE06": -13.86}, "methods_on_its_sign": "they agree"}], "taking_off_an_atom": {"about": "The energy to take one atom of the surface into the gas, alone or with ligands from within 5 Å. PET-MAD-S ranked up to 12 unlike atoms that have enough within that reach, mostly with only their own and the nearest others, and DFT relaxed what the easiest of those left behind. That had no further search, so each value is an upper bound on its reaction's energy in this cell. A lone atom was taken from a modified site. Bonds and moves are net changes, since a like atom can drop into the hole. Only these products were tried.", "from_this_surface": [{"leaves_as": "SiF₄(g)", "its_unpaired_electrons_in_r²SCAN+rVV10": 0, "energy_eV": {"r²SCAN+rVV10": 6.44, "RPBE": 4.19, "rev-vdW-DF2": 5.66, "HSE06": 5.64}, "methods_on_the_sign": "they agree", "bonds_cut": {"Si–N": 2, "Si–F": 2}, "net_bonds_gained_by_the_rest": {"Si–F": 1}, "its_ligands": "It had 2 of its 4 ligands, and took 2 from other atoms.", "atoms_tried": 12, "largest_move_of_the_rest_Å": 0.76}]}, "the_modified_layer": {"about": "All in r²SCAN+rVV10, as means over each group. For the surface's own atoms, two numbers are the values before and after the modification. Bonds are judged by distance. A back bond joins two of the starting surface's atoms, other than H and terminal groups, and counts as broken once it's 25% longer or another atom has gone into it. ICOHP (more negative for a stronger covalent bond, and not a bond energy) and the bond order ICOBI come from our DFT code's own, still provisional projection, and compare only between bonds of the same elements. Bader's charges are left out where their basins are in doubt. Löwdin's depend on the projection, and show only trends.", "added_atoms": [{"atoms": "18 F, bonded to 1 Si", "height_over_those_Å": 1.04, "Bader_charge_e": -0.86, "Löwdin_charge_e": -0.45, "F–Si": {"length_Å": 1.574, "ICOHP_eV": -9.11, "ICOBI": 0.68}}], "lowest_and_highest_added_atom_over_the_starting_top_Å": [-0.77, 1.06], "mean_distance_to_the_nearest_like_added_atom_Å": {"F": 2.54}, "the_surface's_atoms": [{"atoms": "10 Si, bonded to 1 F of the added atoms", "rise_Å": 0.07, "Bader_charge_e": [3.13, 3.26], "change_of_Löwdin_charge_e": 0.2, "back_bonds_an_atom": {"before": 3.8, "kept": 2.6, "broken": 0.3, "lost_in_the_exchange": 0.9, "new": {"N": 0.4}}, "kept_back_bonds": {"to": "N", "length_Å": [1.747, 1.717], "ICOHP_eV": [-8.07, -8.28], "ICOBI": [0.834, 0.786]}}, {"atoms": "4 Si, bonded to 2 F of the added atoms", "rise_Å": 0.31, "Bader_charge_e": [3.1, 3.31], "change_of_Löwdin_charge_e": 0.34, "back_bonds_an_atom": {"before": 3.8, "kept": 1.8, "lost_in_the_exchange": 2.0, "new": {"N": 0.2}}, "kept_back_bonds": {"to": "N", "length_Å": [1.745, 1.73], "ICOHP_eV": [-7.83, -8.14], "ICOBI": [0.8, 0.776]}}], "broken_back_bonds_in_the_cell": 3}, "levels_eV": {"about": "The edges are the highest filled and lowest empty levels on the mesh, from the vacuum over the top face. The whole slab's are often states of its untreated back, so the upper half's take only levels with a third or more of their weight above about the starting slab's middle, and can jump by 1 eV or more as a level crosses that share. They are a thin slab's, which may be surface states, and aren't the bulk's ionisation energy or electron affinity.", "edges": {"r²SCAN+rVV10": {"before": {"whole_slab": [-6.38, -3.11], "upper_half": [-6.38, -3.11]}, "after": {"whole_slab": [-7.74, -3.01], "upper_half": [-7.74, -2.06]}}, "HSE06": {"before": {"whole_slab": [-6.97, -2.82], "upper_half": [-6.97, -2.82]}, "after": {"whole_slab": [-8.44, -3.33], "upper_half": [-8.44, -1.93]}}}, "rise_of_the_vacuum_level_over_the_held_atoms'_potential": {"r²SCAN+rVV10": 1.12, "RPBE": 1.07, "rev-vdW-DF2": 1.05, "HSE06": 1.22}}, "other_structures": {"others_that_r²SCAN+rVV10_relaxed_to_within_0.01_to_0.2_eV_a_cell": 0, "some_with_other_sites_or_bonds (which needn't be the next lowest)": [{"r²SCAN+rVV10_energy_above_this_one_eV_a_cell": 4.48, "added_atoms": "18 F bonded to 1 Si. Broken bonds of the surface's own: 0."}]}, "structure": {"about": "Relaxed in r²SCAN+rVV10, in Cartesian Å, and without its 60 deepest atoms.", "cell": [[13.158, 0.0, 0.0], [-6.579, 11.395, 0.0], [0.0, 0.0, 27.0]], "added": ["F 7.59 5.72 10.55", "F 6.90 1.41 10.38", "F 10.81 0.93 10.29", "F 1.96 1.18 10.25", "F 2.20 8.91 10.23", "F 0.24 5.18 10.22", "F 4.49 4.82 10.22", "F 6.65 8.91 10.22", "F -2.13 8.75 10.21", "F 9.77 5.01 9.94", "F 6.96 3.73 9.38", "F 12.96 0.04 9.31", "F 1.96 11.22 9.18", "F 2.20 6.53 8.79", "F -0.23 10.03 8.78", "F 6.28 6.34 8.74", "F -1.81 6.35 8.74", "F 8.99 2.60 8.72"], "others": ["Si 8.59 5.87 9.33", "N 8.78 7.55 9.17", "N 2.29 3.66 9.16", "Si 6.48 2.25 9.13", "Si 11.40 0.20 9.04", "Si 3.96 3.94 9.03", "Si 1.59 2.07 9.01", "Si 7.63 8.85 9.00", "Si 0.73 4.36 8.99", "Si -3.10 8.65 8.98", "Si 2.54 9.78 8.97", "N 4.76 2.43 8.94", "N 0.02 2.75 8.86", "N -4.23 9.98 8.84", "N 4.23 10.02 8.81", "N 8.55 5.16 7.68", "N -2.15 3.87 7.59", "N 4.32 7.56 7.58", "N 11.19 1.05 7.57", "Si -3.92 11.07 7.56", "N -2.21 11.35 7.56", "N 6.68 1.54 7.56", "N 2.00 8.95 7.56", "Si -1.06 2.53 7.55", "N 4.38 4.79 7.55", "N 1.98 1.27 7.55", "N 6.70 8.97 7.55", "Si 9.32 3.62 7.54", "N 0.22 5.18 7.54", "Si 4.99 9.14 7.53", "N -2.16 8.66 7.52", "Si 2.63 7.36 7.50", "Si -1.47 5.43 7.49", "Si -1.14 10.03 7.49", "Si 5.34 6.19 7.48", "Si 4.93 1.55 7.47", "N 8.80 0.04 6.24", "Si 7.72 1.42 6.18", "Si 8.09 5.98 6.17", "N 8.76 7.59 6.17", "Si 10.53 0.24 6.15", "N 2.18 3.77 6.15", "Si 1.55 9.83 6.12", "N 8.78 2.80 6.11", "Si -2.68 7.82 6.11", "Si 7.71 8.97 6.11", "Si 1.52 2.17 6.11", "Si 1.15 5.15 6.10", "N 6.36 6.17 6.10", "Si 3.89 4.01 6.09", "N 4.60 10.01 6.08", "N -1.96 6.25 6.08", "N -0.17 10.02 6.08", "N 2.16 6.56 6.07", "N -4.42 10.36 6.06", "N -0.18 2.44 6.06", "N 4.51 2.40 6.04"]}, "run_times": ["r²SCAN+rVV10 relaxation of the starting surface in our DFT code, with other functionals' single points, 2 runs (123 atoms): 472 to 1,099 s each on 16 vCPUs (AMD EPYC, Intel Xeon).", "r²SCAN+rVV10 relaxations of a gas in our DFT code, with other functionals' single points, 5 runs (2 to 5 atoms): 56 to 1,851 s each on 8 vCPUs (AMD EPYC).", "relaxations with the treatment undone, on the learned potential PET-MAD-S (1.6): 190 s on 16 vCPUs (AMD EPYC).", "HSE06 single points in our DFT code, from r²SCAN+rVV10's states, 2 runs (123 to 135 atoms): 32 to 76 s each on one H100.", "basin hopping on the learned potentials PET-MAD-XS and PET-MAD-S (1.6), 4 runs (135 atoms): 3,290 to 4,948 s each on 16 vCPUs (AMD EPYC, Intel Xeon).", "random changes to structures, with no calculation: 13 s on 4 vCPUs (AMD EPYC).", "relaxations with a learned potential, and not DFT, 2 runs (135 atoms): 2 to 30 s each on one shared H100.", "r²SCAN+rVV10 relaxations of a coverage's candidates in our DFT code, with other functionals' single points (135 atoms): 3,017 s on 16 vCPUs (Intel Xeon).", "r²SCAN+rVV10 relaxations of the surfaces that products leave behind, in our DFT code, with other functionals' single points (130 atoms): 619 s on 16 vCPUs (AMD EPYC)."]}